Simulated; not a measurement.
{"formula": "PdAu5In2", "space_group": "Pbam", "property": "Mössbauer parameters", "of": {"nucleus": "197Au"}, "method": {"name": "r²SCAN", "program": "dft", "known_error": "Those of linear gold(I) were 11 to 38% too small, and those of square-planar gold(III) up to 1.9 mm/s off, most of all where the measured one is near zero."}, "notes": ["Spin–orbit coupling is left out, which can move the gradients at and beside Au and In. In our tests it moved some heavy elements' by next to nothing, and Bi's in Bi₂Se₃ by over half."], "caution": "Some of these results are doubtful; see the notes after them.", "values": {"sites": {"Au1": {"isomer_shift_mm_per_s": null, "quadrupole_splitting_mm_per_s": -1.11, "Vzz_1e21_V_per_m2": -10.4, "asymmetry": 0.22, "Vzz_axis": "at 45° to its shortest bond (to Au)"}, "Au2": {"isomer_shift_mm_per_s": null, "quadrupole_splitting_mm_per_s": -1.1, "Vzz_1e21_V_per_m2": -10.4, "asymmetry": 0.02, "Vzz_axis": "at 45° to its shortest bond (to Au)"}, "Au3": {"isomer_shift_mm_per_s": null, "quadrupole_splitting_mm_per_s": -1.02, "Vzz_1e21_V_per_m2": -9.6, "asymmetry": 0.18, "Vzz_axis": "along c"}}}, "structure": {"cell": {"a": 5.894, "b": 11.816, "c": 4.122}, "sites": [["Pd", "2a", 0, 0, 0], ["Au", "2c", 0, 0.5, 0], ["Au", "4g", 0.0067, 0.2511, 0], ["Au", "4h", 0.2476, 0.627, 0.5], ["In", "4h", 0.236, 0.8811, 0.5]], "relaxed_in": "r²SCAN", "starting_structure": "a calculated one from the Alexandria database"}, "ground_state": {"method": "r²SCAN", "program": "dft", "energy_above_hull_meV_per_atom": 15, "magnetic_order": "none"}, "notes_on_the_results": {"notes": ["The parameters are for atoms at rest. Velocities are for the γ ray of 77.3 keV. The splitting has the sign of eQVzz, for the ground level's tabulated quadrupole moment Q of +547 mb (Stone, IAEA, INDC(NDS)-0833, 2021). A site's number counts its element's sites in the structure's order.", "At Au1 the isomer shift comes out as +0.38 mm/s.", "At Au1, a coarser mesh of k-points changes the quadrupole splitting by 0.08 mm/s.", "At Au2 the isomer shift comes out as +0.17 mm/s.", "At Au2, a coarser mesh of k-points changes the quadrupole splitting by 0.07 mm/s.", "At Au3 the isomer shift comes out as +0.23 mm/s.", "By Löwdin's projections in the DFT code, Au1's d orbitals hold 9.72 electrons, and dxy + dx²−y² − (dxz + dyz)/2 − dz² is −0.03, with z along the axis of Vzz; Au2's d orbitals hold 9.72 electrons, and dxy + dx²−y² − (dxz + dyz)/2 − dz² is −0.03, with z along the axis of Vzz; Au3's d orbitals hold 9.72 electrons, and dxy + dx²−y² − (dxz + dyz)/2 − dz² is −0.03, with z along the axis of Vzz. These counts move charge from anions to cations, so they compare only between sites with like neighbours, and to about 0.03 electron. A positive imbalance makes Vzz more positive, but uneven p orbitals, which aren't counted, often outweigh it.", "The isomer shift is against a source in Pt, from the density at the nucleus by a straight line that is fitted to the measured shifts of 12 sites. It misses those by nearly a fifth of their range, so the shift isn't given as a value."]}, "run_times": {"this_property": ["r²SCAN single point with electric field gradients (16 atoms, 640 k-points): 4.4 min on 4 vCPUs (Intel Xeon).", "r²SCAN single point with electric field gradients on a coarser k-mesh as a check (16 atoms, 288 k-points): 73 s on 4 vCPUs (Intel Xeon).", "r²SCAN single point (16 atoms, 288 k-points): 19 s on 16 vCPUs (AMD EPYC).", "Together these used 28 vCPU-minutes."]}}